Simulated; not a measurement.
{"formula": "Hf3Zr3CoGa2", "space_group": "P-62m", "property": "a calculation that gave no result", "of": {"calculation": "magnetocrystalline anisotropy", "settings": {"functional": "r2SCAN", "self-consistent": false}}, "method": {"name": "magnetocrystalline anisotropy, for the crystal as relaxed in r²SCAN", "program": "dft"}, "notes": ["The remaining notes are on the crystal's structure and ground state.", "r²SCAN puts the magnetic metals Cr, Fe and Co too low in energy beside many of their compounds, so one that has been made can seem unstable, most of all where that element is among its competing phases."], "caution": "The crystal's structure or ground state is in some doubt; see the notes after the results.", "structure": {"cell": {"a": 7.762, "c": 3.366}, "sites": [["Hf", "3f", 0.2456, 0, 0], ["Zr", "3g", 0.5963, 0, 0.5], ["Co", "1b", 0, 0, 0.5], ["Ga", "2c", "1/3", "2/3", 0]], "relaxed_in": "r²SCAN", "starting_structure": "a calculated one from the Open Quantum Materials Database"}, "ground_state": {"method": "r²SCAN", "program": "dft", "energy_above_hull_meV_per_atom": 13, "magnetic_order": "ferromagnetic", "kind_of_order_is_decided_in_this_method": false}, "notes_on_the_results": {"notes": ["The anisotropy is not settled, since the spins' response to spin–orbit coupling could not be solved.", "The remaining notes are on the crystal's structure and ground state.", "The magnetic order is undecided, since the lowest states are too close to rank with confidence. DFT often gives a metal weak moments that the real one lacks, so this one's may not be real."]}, "run_times": {"this_calculation": ["r²SCAN single point with force-theorem magnetic anisotropy, stopped by an error (9 atoms, 275 k-points, spin-polarised): 56 s on 16 vCPUs (AMD EPYC)."]}}